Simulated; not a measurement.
{"formula": "SrAgGa", "space_group": "P6_3/mmc", "property": "orbital make-up of the electronic states", "method": {"name": "r²SCAN, with Löwdin's projections of the states", "program": "our DFT code", "known_error": "In our tests on 61 crystals, our DFT code and VASP agreed within 0.05 eV on a centre and 1 point on a share nine times in ten, but another choice of orbitals often changes a share by 10 to 60% of itself, and typically moves a centre by 0.1 eV, or by 0.3 for an early metal's d and 0.7 for a metal's p."}, "notes": ["Our DFT code projects the states on free atoms' orbitals, made orthogonal by Löwdin's method, and our own script averages over energy, so counts and shares are approximate.", "A shell's centre is the mean energy of the middle 80% of its filled states, over all its element's atoms, and its marks are the means around their 10% and 90% points. Its count includes its share of the bonds, so a formally empty shell has one too.", "Energies are from the Fermi level, and states are counted down to −12 eV, or −17 for Ga 4s and Ga 4p. A shell may have gaps between its marks, so its centre is a mean and needn't be a level. Weight in a distant band can pull a mark far out, and the centre too.", "Densities of states are of both spins, and are converged to about 5%, except beside narrow peaks and in dips. Those at the Fermi level are averaged over about 0.1 eV, so beside a steep edge they take in its tail.", "The rest of the states lies in shells that aren't named, such as most elements' outer s, or in no orbital, as between the atoms. Most metals' empty p shells aren't projected on, so their neighbours' counts and shares take in part of that weight.", "The empty d shell of Sr is projected on for the shares, and not for the counts.", "The d shell of Sr is wide enough to take in part of the neighbours' states, so its weight at the Fermi level can be too high."], "structure": {"cell": {"a": 4.622, "c": 8.393}, "sites": [["Sr", "2a", 0, 0, 0], ["Ag", "2c", "1/3", "2/3", 0.25], ["Ga", "2d", "1/3", "2/3", 0.75]], "relaxed_in": "r²SCAN", "starting_structure": "a calculated one from the Alexandria database"}, "values": {"filled_shells": {"Ag 4d": {"electrons_per_atom": 9.8, "centre_eV": -5.02, "lower_mark_eV": -5.5, "upper_mark_eV": -4.5}, "Ga 4s": {"electrons_per_atom": 1.6, "centre_eV": -6.1, "lower_mark_eV": -7.3, "upper_mark_eV": -2.2}, "Ga 4p": {"electrons_per_atom": 2.8, "centre_eV": -1.54, "lower_mark_eV": -4.5, "upper_mark_eV": -0.2}}, "states_at_the_fermi_level_per_eV_per_atom": 0.67, "mean_states_per_eV_per_atom_in_ranges_from_the_fermi_level": {"−1.5 to 0 eV": 0.5, "−0.3 to 0 eV": 0.66, "0 to 0.3 eV": 0.72, "0 to 1.5 eV": 0.47}, "shares_at_the_fermi_level_percent": {"Ga 4p": 60, "Sr 4d": 27, "Ag 4d": 4, "Ga 4s": 1, "the rest": 8}, "states_at_the_fermi_level_per_eV_per_atom_of_its_element": {"Sr 4d": 0.54, "Ag 4d": 0.079, "Ga 4s": 0.028, "Ga 4p": 1.2}}, "ground_state": {"method": "r²SCAN", "program": "our DFT code", "energy_above_hull_meV_per_atom": 85, "magnetic_order": "none"}, "notes_on_the_results": {"notes": ["Within 1.5 eV of the Fermi level the density of states, per eV and atom and averaged over about 0.1 eV, is highest (0.87) at +0.45 eV. It stays above half of that from −0.97 to +0.72 eV. Within 1.5 eV of the Fermi level it is lowest (0.11) at +1.20 eV.", "The remaining notes are on the crystal's structure and ground state.", "Another structure of this formula, one from Alexandria in space group C2/m, lies 42 meV per atom below the crystal."]}, "run_times": {"this_property": ["Our DFT code, r²SCAN single point with density of states, 2 runs (6 atoms, 405 k-points, 2,048-point k-mesh for the density of states): 48 to 49 s each on 4 vCPUs (Intel Xeon).", "Of these, the runs added for the analysis of the shells (methods run: r²SCAN) used 3.2 vCPU-minutes.", "Of these, the runs added for the analysis of the Fermi level (methods run: r²SCAN) used 3.3 vCPU-minutes.", "A calculation may also rest on runs that weren't added for it."]}}